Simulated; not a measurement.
{"formula": "PtAs2", "space_group": "Pa-3", "property": "the elastic constants, and the bulk, shear and Young's moduli, in HSE06", "method": {"name": "small strains in HSE06, starting from the crystal as relaxed in HSE06", "program": "dft", "run_in": "HSE06", "as_run": ["The DFT code strained the relaxed crystal in HSE06. Its stresses are corrected for a coarse k-mesh by runs of r²SCAN."], "in_general": "The crystal is relaxed in HSE06, with D3 dispersion if its ground state is in HSE06+D3 or has layers, chains or molecules, and strained slightly along each independent direction, in its magnetic order. Each cell's atoms are relaxed on a coarse k-mesh, and r²SCAN's change of stress on a fine one corrects for that, except in magnetic, correlated or nearly gapless insulators. The moduli are Hill's means at 0 K. The DFT code relaxes the crystal and each strained cell's atoms, and gives the stresses. Our own scripts combine them and fit the constants."}, "notes": ["The DFT code strained the relaxed crystal in HSE06. Its stresses are corrected for a coarse k-mesh by runs of r²SCAN."], "values": {"bulk_modulus_in_HSE06_in_GPa": 161, "shear_modulus_in_HSE06_in_GPa": 104, "Young's_modulus_in_HSE06_in_GPa": 257}, "structure": {"cell": {"a": 5.98}, "sites": [["Pt", "4a", 0, 0, 0], ["As", "8c", 0.3838, 0.3838, 0.3838]], "relaxed_in": "HSE06", "starting_structure": "a measured one from the Crystallography Open Database"}, "notes_on_the_results": {"notes": ["Elastic constants in GPa (atoms relaxed under strains of about 1%): C₁₁ = 350, C₁₂ = 65.9, C₄₄ = 84.6.", "A polycrystal, by Hill's mean: bulk modulus 161 GPa, shear modulus 104 GPa, Young's modulus 257 GPa, Poisson's ratio 0.23.", "Held at the hybrid's lattice and not its own, and with its atoms relaxed, r²SCAN gives a bulk modulus of 164 GPa and a shear modulus of 102 GPa."]}, "run_times": {"this_calculation": ["r²SCAN relaxation in a fixed cell for the elastic constants, 3 runs (12 atoms, 10×10×10 k-mesh): from 14 s (2 steps) to 2.6 min (4 steps) on 16 vCPUs, summing to 4.3 min.", "HSE06 relaxation in a fixed cell for the elastic constants, 2 runs (12 atoms, 32 k-points): 92 s (2 steps) and 1.8 min (3 steps) on 16 vCPUs (AMD EPYC).", "r²SCAN single point for the elastic constants, 2 runs (12 atoms, 32 k-points): 6 s each on 4 vCPUs (AMD EPYC).", "r²SCAN single point for the elastic constants, 2 runs (12 atoms, 10×10×10 k-mesh): 66 s each on 16 vCPUs (Intel Xeon).", "Together these used 2.6 vCPU-hours."]}}